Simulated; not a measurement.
{"property": "formation energy and charge levels of a defect in a 2D semiconductor or insulator", "host": "monolayer WSe₂ (2H) under 2% biaxial tension", "formula": "WSe2", "defect": "an adatom of H", "symbol": "H_ad", "series": ["Adatoms on monolayer WSe₂ under 2% biaxial tension, with what is put in changing", "H_ad in monolayer WSe₂, with the biaxial strain changing"], "method": "Plane-wave PAW DFT in our DFT code, on a free-standing monolayer that repeats only in its plane, with no symmetry and no vibrations. r²SCAN+rVV10 made 88 rough relaxations in a cell of 48 sites at one k-point, from different sites, remade bonds, random moves and net spins, and from the lowest neutral shapes among 120 relaxations in the learned potential PET-MAD and in another. r²SCAN+rVV10 relaxed the lowest few at each charge in the main cell of 108 sites at Γ, and HSE06, which has no dispersion here, relaxed the lowest few of those, and each charge's shape at the next. r²SCAN+rVV10 also tried HSE06's lowest. rev-vdW-DF2 relaxed only r²SCAN+rVV10's lowest, or failing that HSE06's. Each of these three functionals has its own lattice, which is strained and held. Forces were brought under 0.025 eV/Å. The charges from −2 to +2 were tried. The screened hybrid is a single point on HSE06's structure. It is r²SCAN with a share of exact exchange that follows the sheet's calculated screening, from 6% at short range to 100% at long range. Spin–orbit coupling is only in the values that name it, which are single points with any moment along the normal. Each listed charge's lowest state in the main cell was tested by our DFT code's search for lower electronic states. A charged cell is corrected to a lone defect by our own form of the dielectric-slab correction (after Komsa and others, Phys. Rev. X 4, 031044), with r²SCAN+rVV10's static polarisabilities and the far atoms' potentials.", "lab_check_and_known_error": "This kind missed its lab check for levels, sites and ionisation energies, and passed it for the type of doping. The levels were measured by tunnelling in Mo and W dichalcogenides on substrates, while these sheets are free, and are themselves uncertain by 0.1 to 0.35 eV. With spin–orbit shifts added, HSE06's one-electron levels missed 21 measured depths by 0.30 eV on average (14% of the gap, against a mark of 10%), mostly by being shallower, and ordered 87% of clearly different pairs rightly. Its charge transition levels missed 12 by 0.29 eV (15%), the screened hybrid's by 0.27 (14%), and both ordered only 55% rightly. HSE06 had the measured type of doping in 24 of 26 cases, and the site, shape or spin in 10 of 14, some of them measured on thicker crystals, and two hosts' ionisation energies missed by 3% on average. Before doubtful measurements were set aside those were 25 of 29, 10 of 15 and, for three hosts, 6%. No formation energy was checked against a measurement. In r²SCAN+rVV10, and mostly in Mo and W dichalcogenides, a cell about twice as large moved formation energies and levels by 0.02 eV on average (under 1% of the mean energy or gap), though a shallow carrier's can move by 0.2. In that functional VASP repeated 49 formation energies to 0.02 eV on average (0.7% of their mean size), and 99 levels to under 0.01 eV (0.3% of the gap). In 59 cases from across this kind, a search with three times the starts found an HSE06 state that was over 0.1 eV lower (4% of a typical gap) at 10 of 195 charges, by up to 0.85 eV, though at none in a Mo or W dichalcogenide.", "definitions": "A defect counts as named while its guests stay near their sites and no other atom leaves its own by most of a bond. Other defects of the same atoms, such as swaps, weren't searched in full. Charge transition levels are thermodynamic, between the lowest shapes and spins found at each charge, and include the weakly screened energy of charging a sheet in vacuum. Of the band gaps, only the screened hybrid's and G₀W₀'s have that energy too, so a level just beyond another method's edge (a negative depth) can be inside a free sheet's gap. The screened hybrid's depths can be a few tenths of an eV too large, as its gap is mostly wider than G₀W₀'s and lacks spin–orbit coupling. A substrate or a dielectric would narrow the gap, and make donors and acceptors shallower. A carrier spreads over the cell if its mean weight on the outer half of the atoms is over 60% of that on all. A charge that is only such a carrier isn't counted, and a method that doesn't hold a charge has no value for its levels. A defect that is positive at mid-gap acts as a donor, and one that is negative as an acceptor, while a neutral one may still be a deep trap. There two charges are given where a level lies within 0.1 eV, and a neutral defect's spread carrier counts as given up. The screening length is 2π times the in-plane polarisability. One-electron levels are Kohn–Sham eigenvalues above that method's valence band, aligned by the far atoms with no charge correction. They're among the ten bands on either side of the last filled one, less those that spread over the cell. Without spin or spin–orbit coupling each holds two electrons. HSE06's solid reservoirs have r²SCAN+rVV10's cells, which are scaled to its own minimum unless they hold layers, chains or molecules. In a limit that is rich in one of the host's elements, the monolayer sets the other's, and no further compound is considered. A method in which the monolayer is unstable against its elements has no such limits. Heights count from the bent sheet, and nearest atoms are in Å from the defect's middle, with z along the normal. Moments are Hirshfeld's. A small v is a vacancy.", "notes": ["In HSE06 and r²SCAN+rVV10 neutral H_ad is metastable, since the same atoms are lower as another defect, which is described at the end. No barrier between them was calculated, and no other neutral value is of that form.", "At the charge +2, r²SCAN+rVV10 didn't hold a further hole at the defect.", "At the charge -2, r²SCAN+rVV10 didn't hold a further electron at the defect.", "In HSE06 the charge -1 is stable over less than 0.15 eV, which is within the method's error."], "host_values": {"lattice_constants_Å": {"HSE06": [3.353], "r²SCAN+rVV10": [3.365], "rev-vdW-DF2": [3.37]}, "bonds_in_HSE06_Å": {"W–Se": [2.54]}, "band_gap_eV": {"HSE06": 1.79, "screened hybrid": 2.29, "r²SCAN+rVV10": 1.46, "rev-vdW-DF2": 1.37, "r²SCAN+rVV10 with spin–orbit coupling": 1.17}, "valence_band_from_the_vacuum_eV": {"HSE06": -5.56, "screened hybrid": -5.84, "r²SCAN+rVV10": -5.44, "rev-vdW-DF2": -5.41, "r²SCAN+rVV10 with spin–orbit coupling": -5.17}, "static_screening_length_in_r²SCAN+rVV10_Å": 45.5, "formation_energy_eV_per_formula_unit": {"HSE06": -1.91, "r²SCAN+rVV10": -1.59, "rev-vdW-DF2": -1.45}}, "formation_energy_when_neutral_eV": {"caution": "Some of these results are doubtful; see the notes after them.", "from H₂ gas": {"HSE06": 1.97, "r²SCAN+rVV10": 1.93, "rev-vdW-DF2": 1.93}, "notes_on_the_results": {"caution": ["At the charge 0 the same atoms were 0.7 eV lower as another defect, in HSE06, which isn't counted."]}}, "energy_released_as_the_free_neutral_atom_joins_the_sheet_eV": {"HSE06": 0.29, "r²SCAN+rVV10": 0.41, "rev-vdW-DF2": 0.5}, "charge_with_the_Fermi_level_at_mid_gap": {"HSE06": "+1", "screened hybrid": "+1 or 0", "r²SCAN+rVV10": "+1", "rev-vdW-DF2": "+1"}, "charges_stable_within_the_gap": {"HSE06": [1, 0, -1], "screened hybrid": [1, 0, -1]}, "charge_transition_levels": [{"transition": "(+1/0)", "caution": "Some of these results are doubtful; see the notes after them.", "from_the_vacuum_eV": {"HSE06": -4.55, "screened hybrid": -4.61, "r²SCAN+rVV10": -4.6, "rev-vdW-DF2": -4.6, "r²SCAN+rVV10 with spin–orbit coupling": -4.6}, "above_the_valence_band_eV": {"HSE06": 1.01, "screened hybrid": 1.24, "r²SCAN+rVV10": 0.84, "rev-vdW-DF2": 0.81, "r²SCAN+rVV10 with spin–orbit coupling": 0.57}, "below_the_conduction_band_eV": {"HSE06": 0.78, "screened hybrid": 1.05, "r²SCAN+rVV10": 0.62, "rev-vdW-DF2": 0.56, "r²SCAN+rVV10 with spin–orbit coupling": 0.6}, "notes_on_the_results": {"caution": ["At the charge +1 the same atoms were 0.8 eV lower as another defect, in r²SCAN+rVV10's rough search, which isn't counted. At the charge 0 the same atoms were 0.7 eV lower as another defect, in HSE06, which isn't counted."]}}, {"transition": "(0/-1)", "caution": "Some of these results are doubtful; see the notes after them.", "from_the_vacuum_eV": {"HSE06": -3.8, "screened hybrid": -3.82, "r²SCAN+rVV10": -3.87, "rev-vdW-DF2": -4.06, "r²SCAN+rVV10 with spin–orbit coupling": -3.87}, "above_the_valence_band_eV": {"HSE06": 1.77, "screened hybrid": 2.02, "r²SCAN+rVV10": 1.57, "rev-vdW-DF2": 1.34, "r²SCAN+rVV10 with spin–orbit coupling": 1.29}, "below_the_conduction_band_eV": {"HSE06": 0.03, "screened hybrid": 0.26, "r²SCAN+rVV10": -0.11, "rev-vdW-DF2": 0.02, "r²SCAN+rVV10 with spin–orbit coupling": -0.13}, "notes_on_the_results": {"caution": ["At the charge 0 the same atoms were 0.7 eV lower as another defect, in HSE06, which isn't counted. At the charge -1 the same atoms were 0.4 eV lower as another defect, in r²SCAN+rVV10's rough search, which isn't counted."]}}], "agreement_of_the_methods": "HSE06, r²SCAN+rVV10 and rev-vdW-DF2 agree on the sign of the formation energy from the elements, and span 0.04 eV, or 2% of the largest. HSE06, screened hybrid, r²SCAN+rVV10 and rev-vdW-DF2 agree on its charge at mid-gap, though a level lies close to there. From the vacuum, the 4 functionals' (+1/0) levels span 0.06 eV, or 3% of HSE06's gap. From the vacuum, the 4 functionals' (0/-1) levels span 0.26 eV, or 15% of HSE06's gap.", "states": [{"charge": 1, "method": "HSE06", "net_spin_μB": 0, "structure": "One H lies 0.14 Å beyond the sheet's outer plane of atoms, in line with a site of W along the normal, with 1 W at 1.73 Å.", "Bader_charges_e": ["H -0.08"], "one_electron_levels_in_the_gap_eV": {"HSE06": ["1.61: empty, 78% on W, 20% on Se"], "r²SCAN+rVV10 with spin–orbit coupling": ["0.99 (×2): empty"]}, "charge_correction_eV": 0.72, "nearest_atoms": ["H 0.00 0.00 1.81", "W 0.01 -0.02 0.08", "Se 0.01 2.04 1.68", "Se -1.77 -1.05 1.68", "Se 1.79 -1.05 1.68", "W -1.68 2.90 0.03", "W -3.36 -0.02 0.03", "W 1.70 2.90 0.03", "W -1.67 -2.94 0.03", "W 3.39 -0.02 0.03", "W 1.70 -2.94 0.03", "Se -3.36 1.93 1.67", "Se 0.01 1.92 -1.58", "Se 3.39 1.93 1.67", "Se -1.66 -0.99 -1.58", "Se 0.01 -3.91 1.66", "Se 1.69 -0.99 -1.58"], "next_states_found": [{"higher_by_eV": {"HSE06": 0.07}, "net_spin_μB": 0, "structure": "One H lies 1.32 Å beyond the sheet's outer plane of atoms, in line with a site of Se along the normal, with 1 Se at 1.48 Å."}]}, {"charge": 0, "method": "HSE06", "net_spin_μB": 1, "structure": "One H lies 1.15 Å beyond the sheet's outer plane of atoms, leaning from its nearest atom, with 1 Se at 1.54 Å.", "largest_moments_μB": ["W 0.65", "H 0.12", "Se 0.11"], "Bader_charges_e": ["H -0.08"], "one_electron_levels_in_the_gap_eV": {"HSE06": ["0.37: up, filled, 55% on W, 34% on Se, 11% on H", "1.73: down, empty, 55% on W, 33% on Se, 12% on H"], "r²SCAN+rVV10 with spin–orbit coupling": ["0.24: filled", "1.09: empty"]}, "nearest_atoms": ["H 0.00 0.00 2.82", "Se 0.00 -1.17 1.81", "Se 1.69 1.65 1.66", "Se -1.69 1.65 1.66", "W 1.68 -0.31 0.06", "W -1.68 -0.31 0.06", "Se 3.37 -1.30 1.67", "Se -3.37 -1.30 1.67", "W 0.00 2.59 0.02"], "next_states_found": [{"higher_by_eV": {"HSE06": 0.15}, "net_spin_μB": 1, "structure": "One H lies 0.16 Å beyond the sheet's outer plane of atoms, in line with a site of W along the normal, with 1 W at 1.69 Å."}]}, {"charge": -1, "method": "HSE06", "net_spin_μB": 0, "structure": "One H lies 1.18 Å beyond the sheet's outer plane of atoms, leaning from its nearest atom, with 1 Se at 1.60 Å.", "Bader_charges_e": ["H -0.19"], "one_electron_levels_in_the_gap_eV": {"HSE06": ["1.07: filled, 56% on W, 32% on Se, 12% on H"], "r²SCAN+rVV10 with spin–orbit coupling": ["0.81 (×2): filled"]}, "charge_correction_eV": 0.72, "nearest_atoms": ["H 0.00 0.00 2.85", "Se 0.00 -1.28 1.89", "Se 1.68 1.47 1.67", "Se -1.68 1.47 1.67", "W 1.64 -0.49 0.08", "W -1.64 -0.49 0.08", "W 0.00 2.43 0.03", "Se 3.35 -1.48 1.66", "Se -3.36 -1.48 1.66"], "next_states_found": [{"higher_by_eV": {"HSE06": 0.24}, "net_spin_μB": 0, "structure": "One H lies 0.21 Å beyond the sheet's outer plane of atoms, in line with a site of W along the normal, with 1 W at 1.66 Å."}]}], "lowest_neutral_shapes_of_the_search": [{"method": "r²SCAN+rVV10, roughly, in the small cell", "above_the_lowest_eV": 0.0, "net_spin_μB": 1, "structure": "One H lies 1.16 Å beyond the sheet's outer plane of atoms, leaning from its nearest atom, with 1 Se at 1.56 Å."}, {"method": "r²SCAN+rVV10, roughly, in the small cell", "above_the_lowest_eV": 0.16, "net_spin_μB": 1, "structure": "One H lies 0.15 Å beyond the sheet's outer plane of atoms, in line with a site of W along the normal, with 1 W at 1.68 Å."}, {"method": "r²SCAN+rVV10, roughly, in the small cell", "above_the_lowest_eV": 0.34, "net_spin_μB": 1, "structure": "One H lies 1.27 Å beyond the sheet's outer plane of atoms, in line with a site of Se along the normal, with 1 Se at 1.49 Å."}], "the_same_neutral_atoms_as_another_defect": {"lower_by_eV": {"HSE06": 0.68, "r²SCAN+rVV10": 0.67}, "method": "HSE06", "net_spin_μB": 1, "structure": "One H lies in the sheet's middle plane, bridging two atoms, with 2 W at 1.85 Å."}, "run_times": ["r²SCAN+rVV10 single point in our DFT code (48 atoms): 22 s on 4 vCPUs (AMD EPYC).", "r²SCAN+rVV10 rough relaxations of the search, up to eight in turn, in our DFT code, 16 runs (49 atoms): 120 to 2,802 s each on 4 vCPUs (AMD EPYC, Intel Xeon).", "relaxations with a learned potential, and not DFT (49 atoms): 6 s on one shared H100.", "relaxations with the learned potential PET-MAD, and not DFT (49 atoms): 71 s on 16 vCPUs (Intel Xeon).", "r²SCAN+rVV10 single point in our DFT code, 5 runs (108 to 109 atoms): 76 to 266 s each on 16 vCPUs (AMD EPYC, Intel Xeon).", "r²SCAN+rVV10 relaxation in our DFT code, 15 runs (109 atoms): 83 to 636 s each on 16 vCPUs (AMD EPYC, AMD EPYC 9755, Intel Xeon, Intel Xeon 6975P-C).", "HSE06 single point in our DFT code (108 atoms): 506 s on 16 vCPUs (AMD EPYC 9755).", "HSE06 relaxation in our DFT code, 8 runs (109 atoms): 16 to 33 s each on one H100.", "r²SCAN+rVV10 search for a lower electronic state in our DFT code, 5 runs (109 atoms): 482 to 1,132 s each on 16 vCPUs (Intel Xeon).", "HSE06 search for a lower electronic state in our DFT code, 5 runs (109 atoms): 60 to 78 s each on one H100.", "screened hybrid single point in our DFT code (108 atoms): 36 s on one H100.", "screened hybrid single point with a search for a lower electronic state in our DFT code, 3 runs (109 atoms): 55 to 141 s each on one H100.", "rev-vdW-DF2 single point in our DFT code (108 atoms): 247 s on 16 vCPUs (Intel Xeon).", "rev-vdW-DF2 relaxation with a search for a lower electronic state in our DFT code, 3 runs (109 atoms): 206 to 644 s each on 16 vCPUs (Intel Xeon).", "r²SCAN+rVV10 spin–orbit single point in our DFT code (108 atoms): 15 s on one H100.", "r²SCAN+rVV10 spin–orbit single point with a search for a lower electronic state in our DFT code, 3 runs (109 atoms): 25 to 54 s each on one H100."]}